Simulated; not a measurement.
{"formula": "BaCa2Sb2", "space_group": "P-3m1", "property": "large polarons", "method": {"name": "r²SCAN+rVV10, by Fröhlich's model and Feynman's solution of it, from the band masses, the Born charges and the vibrations at Γ, with the response to a field in r²SCAN", "program": "dft", "known_error": "In our tests on six simple semiconductors and halides, the electrons' coupling lay within 20% of the value that follows from measurements in five (listed by Devreese, arXiv:cond-mat/0004497) and was half of it in CuCl (whose measured phonon we took from memory), and holes, edges of d or f bands and compounds of Pb, Bi or Po weren't tested."}, "notes": ["Spin–orbit coupling is left out. Where an edge is made of the levels of Sb, other than s levels, it can change that carrier's mass severalfold, and the other values change with the mass.", "Masses are in electron masses, at the polar phonons' energy from each band edge, and α is the Fröhlich coupling. The model leaves out short-range forces, which can trap a carrier whatever its α.", "The remaining notes are on the crystal's structure and ground state.", "The gap in r²SCAN+rVV10 is typically 20 to 30% too narrow, by our tests."], "caution": "Some of these results are doubtful; see the notes after them.", "structure": {"cell": {"a": 5.167, "c": 8.324}, "sites": [["Ba", "1a", 0, 0, 0], ["Ca", "2d", "1/3", "2/3", 0.3628], ["Sb", "2d", "1/3", "2/3", 0.7496]], "relaxed_in": "r²SCAN+rVV10", "starting_structure": "a calculated one, made by putting other elements into a structure from the Materials Project or the Crystallography Open Database and relaxing it with the learned potential PET-OMat"}, "values": {"electron_frohlich_coupling": 1.33, "electron_polaron_binding_meV": 26, "electron_polaron_mass_m_e": 0.7, "hole_frohlich_coupling": 1.62, "hole_polaron_binding_meV": 32, "hole_polaron_mass_m_e": 0.99, "mean_longitudinal_polar_phonon_meV": 19}, "ground_state": {"method": "r²SCAN+rVV10", "program": "dft", "energy_above_hull_meV_per_atom": 0, "magnetic_order": "none"}, "notes_on_the_results": {"notes": ["ε∞ is 6.94 and ε₀ is 12.5, and 1/ε∞ − 1/ε₀, as a mean over directions, is 0.0642. The longitudinal polar modes that screen most lie between 11 and 25 meV.", "Electrons, at M: the conductivity mass is 0.53, and α uses ⟨√m⟩² = 0.59. Summed over the polar modes, α is 1.33, and with a mean phonon of 19 meV the length √(ħ/2mω) is 18.4 Å. The polaron is bound by 26.0 meV, and its mass is 0.70. With the band's anisotropy, the coupling is taken to add to the polaron's mass as α = 1.50 would in a round band. By direction and band, the masses run from about 0.31 to 1.4 or more, so one mass stands for them only roughly.", "Holes, at Γ: the conductivity mass is 0.61, and α uses ⟨√m⟩² = 0.87. Summed over the polar modes, α is 1.62, and with a mean phonon of 19 meV the length √(ħ/2mω) is 15.1 Å. The polaron is bound by 31.8 meV, and its mass is 0.99. With the band's anisotropy, the coupling is taken to add to the polaron's mass as α = 2.44 would in a round band. By direction and band, the masses run from about 0.23 to 2.3 or more, so one mass stands for them only roughly.", "With so narrow a calculated gap, ε∞ and a light band's mass can be far off, and the polarons' values with them."]}, "run_times": {"this_property": ["r²SCAN+rVV10 finite-difference Γ-point phonons with their ground state (5 atoms, 108 k-points): 19 s on 16 vCPUs (AMD EPYC).", "r²SCAN DFPT permittivity and Born charges with their ground state (5 atoms, 108 k-points, further k-points of its own for the field's response): 22 s on 4 vCPUs (AMD EPYC).", "r²SCAN+rVV10 single point with band energies, 3 runs (5 atoms, 75 k-points): from 7 s (bands at 4 k-points) to 12 s (bands at 56 k-points) on 4 vCPUs (AMD EPYC), summing to 30 s.", "Together these used 8.5 vCPU-minutes."]}}